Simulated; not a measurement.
{"formula": "Sr3Rh4Pb13", "space_group": "Pm-3n", "property": "optical response and colour of a metal", "method": {"name": "r²SCAN", "program": "dft", "known_error": "In our tests on 21 metals, its reflectance near 633 nm missed the measured one by 4 percentage points in the median, but by 19 to 28 in copper, TiN and AuAl₂, and in an earlier test by 38 in VN."}, "notes": ["The spectrum is that of independent particles, without local fields or spin–orbit coupling. The free electrons' damping isn't calculated, but taken as 0.1 eV. The transitions between bands are smeared by 0.1 eV, and their lifetimes, which would smooth peaks and dips, are left out.", "A reflectance is a flat surface's at normal incidence, and the colour is that of its mirror reflection in daylight. They and ε are means over polarisations. The film is free-standing and has that mean ε, and the sunlight is AM1.5G. The sphere is far smaller than the wavelength, and a value for a range is a mean over photon energy. The dip is the lowest clear local minimum from 390 to 750 nm, and its place is only rough.", "The lowest plasmon is taken as the first energy at which ε₁ rises through zero with an ε₂ under 2, or under 5 if that zero is sharp. The strongest peak of energy loss can lie far higher. Over 8 eV ε₁ often grazes zero, so the plasmon can be many eV wide, and another zero could have counted. Its energy hasn't been tested against measurement."], "structure": {"cell": {"a": 10.193}, "sites": [["Sr", "6c", 0.25, 0, 0.5], ["Rh", "8e", 0.25, 0.25, 0.25], ["Pb", "2a", 0, 0, 0], ["Pb", "24k", 0, 0.1559, 0.3019]], "relaxed_in": "r²SCAN", "starting_structure": "a measured one from the Crystallography Open Database"}, "values": {"unscreened_plasma_energy_of_free_electrons_eV": 2.35, "lowest_plasmon_eV": 12.33, "interband_onset_eV": null, "reflectance_percent": {"450 nm": 54, "550 nm": 57, "633 nm": 62, "650 nm": 63}, "permittivity_at_633_nm": {"ε1": -6.7, "ε2": 23}, "dip_in_reflectance": {"wavelength_nm": 430, "reflectance_percent": 54}, "interband_ε2": {"0.5 eV": 91, "0.75 eV": 48, "1 eV": 42, "1.25 eV": 33, "1.5 eV": 31, "2 eV": 22, "3 eV": 15, "5 eV": 5.9}, "plasmonic_quality_−ε1/ε2_at_633_nm": 0.3, "colour_CIELAB": {"L*": 81, "a*": 1, "b*": 3, "C*": 4}, "sunlight_absorbed_by_an_opaque_piece_percent": 38, "daylight_through_a_10_nm_film_percent": 22, "absorption_of_a_small_sphere_in_water_um2_per_um3": {"400 to 700 nm": 15, "700 to 1350 nm": 4.3}, "mean_interband_ε2_from_800_to_2500_nm": 44}, "ground_state": {"method": "r²SCAN", "program": "dft", "energy_above_hull_meV_per_atom": 0, "magnetic_order": "none"}, "notes_on_the_results": {"notes": ["The mean ε₁ first rises through zero at 1.44 eV, but with an ε₂ of 31 that is too damped to count as a plasmon. The lowest zero that is sharp, or has little loss, is the plasmon at 12.33 eV.", "The mean ε₂ of the transitions between bands is already over 1 at 0.3 eV, the lowest energy that is looked at, so no onset is given. A clear window, in which it stays under 1 just above the plasmon, is looked for only where the plasmon lies under 5 eV.", "The absorption of a small sphere of it in water has no strong, clear peak between 0.5 and 5 eV, but rises to 88 μm² per μm³ by 5 eV. The sphere's plasmon needs ε₁ near −3.5 and a small ε₂."]}, "run_times": {"this_property": ["r²SCAN single point with independent-particle optics (40 atoms, 54 k-points, 639 bands, k·p interpolation between the k-points): 4.5 min on 16 vCPUs (Intel Xeon)."]}}